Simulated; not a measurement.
{"formula": "SrCrAmNbO6", "space_group": "F-43m", "property": "magnetic ground state among collinear orders", "method": {"name": "r²SCAN+U (U = 1 eV on Cr)", "program": "dft", "known_error": "On oxides and halides with a U in our tests, it told rightly whether a magnet has a net moment or is an antiferromagnet in 158 of 184, missed measured ordered moments by 0.3 μB on average, and gave an order to 10 of 11 that really have none."}, "notes": ["The moments are spins alone, and a site's is that within a sphere whose radius is about 0.4 of its atom's shortest bond.", "The values with spin–orbit coupling rest on a further run, with no atom moved and the spins started along c. All the others leave it out.", "The polarisation is averaged over about 0.1 eV.", "Nearly all the compounds of Am from which the hull is built are copies of like elements' compounds, so a missing competing phase is likelier than usual.", "A partly filled 5f shell has several states in r²SCAN, and a calculation can end in one that is up to 0.1 eV per atom above the lowest, with another gap and another ranking of the magnetic orders. In our tests against measurement, r²SCAN bound trivalent americium too weakly, by about 0.8 eV for each Am atom, and tetravalent by 0.4. So it can make americium divalent where it really isn't.", "The moments on americium are the spins alone, without the orbital moment. In trivalent americium, the usual kind, the orbital moment cancels the spin, so americium may really have no moment.", "The fillings of the 5f orbitals in these states weren't compared, so some of the difference between them may not be a coupling of the spins."], "caution": "Some of these results are doubtful; see the notes after them.", "values": {"magnetic_order": "ferrimagnetic", "kind_of_order_is_decided_in_this_method": true, "net_moment_μB_per_formula_unit": 4.0, "magnetisation_T": 0.38, "site_moments_μB": {"Cr": -2.31, "Am": 6.36, "Nb": 0.07}, "spin_polarisation_at_fermi_level_percent": 100, "whole_band_gap_of_the_insulating_spin_eV": 3.02, "with_spin_orbit": {"sizes_of_spin_moments_μB": {"Cr": 2.29, "Am": 6.14}, "net_spin_moment_μB_per_formula_unit": 3.86}, "without_it_on_the_same_k_points": {"sizes_of_spin_moments_μB": {"Cr": 2.31, "Am": 6.36}, "net_spin_moment_μB_per_formula_unit": 4.0}, "list_of_orders": [{"order": "the ground state's order (spins opposed in all of the Am–Cr pairs at 3.42 Å and none of the Am–Am pairs at 5.58 Å)", "energy_meV_per_magnetic_atom": -77}, {"order": "spins opposed in 3/4 of the Am–Cr pairs at 3.42 Å and half of the Am–Am pairs at 5.58 Å", "energy_meV_per_magnetic_atom": -50}, {"order": "spins opposed in half of the Am–Cr pairs at 3.42 Å and none of the Am–Am pairs at 5.58 Å", "energy_meV_per_magnetic_atom": -45}, {"order": "parallel spins", "energy_meV_per_magnetic_atom": 0}]}, "structure": {"cell": {"a": 7.897}, "sites": [["Sr", "4a", 0, 0, 0], ["Cr", "4c", 0.25, 0.25, 0.25], ["Am", "4b", 0.5, 0.5, 0.5], ["Nb", "4d", 0.75, 0.75, 0.75], ["O", "24g", 0.001, 0.25, 0.25]], "relaxed_in": "r²SCAN+U (U = 1 eV on Cr)", "starting_structure": "a guess, made by putting other elements into another crystal's structure, with its cell estimated from like compounds, by learned potentials and a fit to DFT's volumes"}, "ground_state": {"method": "r²SCAN+U", "program": "dft", "energy_above_hull_meV_per_atom": 21}, "notes_on_the_results": {"notes": ["By their coarse meshes of k-points, the list's energies can be several meV off.", "The lowest calculated mixture of competing phases rests on the fitted energy of Cr, with which that metal's compounds are usually off by 0.1 eV for each of its atoms, and seldom by over 0.3. Alloys and other metal-rich compounds of Cr are left out in r²SCAN+U, and one of them might lower the mixture.", "Spins are opposed in all of the Am–Cr pairs at 3.42 Å. The pairs that O bridges at over 140° are Am–O–Am at 5.58 Å (180°), all parallel.", "This is the lowest state found from 14 collinear starts. The list's distances and energies, per Cr or Am atom, are from rougher runs with fewer k-points, on the structure relaxed from parallel spins. With the full k-points, and relaxed only where that promised a gain, this state lies 77 meV per Cr or Am atom below parallel spins. Relaxing this order promised next to no gain, so its structure is the one to which the parallel start relaxed. The list leaves out further states, from −41 up.", "The electrons with a U may settle in several states, and this is the lowest that a search found in this cell.", "It is a half-metal, with its gap in the minority spin. r²SCAN puts the filled 5f levels of americium too high and the empty ones too low, which can close a gap, and then makes its magnetic order and spin polarisation unreliable.", "The crystal comes out as a metal with its U, which suits insulators: a U favours moments, and an order of charges or orbitals that would open a gap can be missed.", "Spin–orbit coupling takes the ground state's density of states at the Fermi level from 0.08 to 0.31 per eV per atom."]}}